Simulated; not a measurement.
{"series": "The ions of ScCpₙ, in the gas", "what_changes": "the number of Cp ligands, n", "about": "These values are gathered from the members' own records, and the series may have further members that aren't given here. A pair of members is compared in the methods that have both. The methods disagree on it if two put it in opposite orders, each by more than any stated margin, and it's otherwise too close to tell if one is within that margin. Signs are counted likewise. A percentage is null where the mean size is within the margin. Agreement between methods doesn't show that they're right.", "quantities": [{"quantity": "the vertical ionisation energy, in eV", "methods_and_checks": ["Single points in PySCF, in a triple-zeta basis with diffuse functions (quadruple zeta for CCSD(T)), on ωB97X-D3(BJ) structures, with a shared spin–orbit shift and, unless the value is vertical, zero-point energy. A member may never have been made. The check that follows covers only the members that are marked as within it. On 24 measured vertical ionisation energies of transition metals' compounds (d⁰ and d¹⁰ halides and oxides, metallocenes and two carbonyls), ωB97M-V is off by a mean of 0.22 eV (2.3%), which passes the limit of 5% that was set beforehand, as do its trends."], "members": [{"member": "ScCp", "ωB97M-V": 5.38, "PBE0-D3(BJ)": 5.51, "r²SCAN-D4": 5.54, "B2GP-PLYP-D3(BJ)": 5.5, "CCSD(T)": 5.58}, {"member": "ScCp2", "ωB97M-V": 5.27, "PBE0-D3(BJ)": 5.27, "r²SCAN-D4": 5.31, "B2GP-PLYP-D3(BJ)": 5.09}, {"member": "ScCp3", "ωB97M-V": 6.96, "PBE0-D3(BJ)": 6.64, "r²SCAN-D4": 6.52, "B2GP-PLYP-D3(BJ)": 6.73}], "agreement": {"margin": 0.05, "all methods": {"on_each_member's_sign": {"agree": 3, "disagree": 0}, "on_each_pair's_order": {"agree": 3, "disagree": 0}}, "PBE0-D3(BJ) against ωB97M-V": {"on_each_member's_sign": {"agree": 3, "disagree": 0}, "on_each_pair's_order": {"agree": 3, "disagree": 0}, "mean_difference": -0.0633, "mean_absolute_difference_as_percent_of_the_mean_size": 2.6, "mean_absolute_difference_in_changes_between_members_as_percent_of_their_mean_size": 26.6}, "r²SCAN-D4 against ωB97M-V": {"on_each_member's_sign": {"agree": 3, "disagree": 0}, "on_each_pair's_order": {"agree": 3, "disagree": 0}, "mean_difference": -0.08, "mean_absolute_difference_as_percent_of_the_mean_size": 3.6, "mean_absolute_difference_in_changes_between_members_as_percent_of_their_mean_size": 35.5}, "B2GP-PLYP-D3(BJ) against ωB97M-V": {"on_each_member's_sign": {"agree": 3, "disagree": 0}, "on_each_pair's_order": {"agree": 3, "disagree": 0}, "mean_difference": -0.0967, "mean_absolute_difference_as_percent_of_the_mean_size": 3.0, "mean_absolute_difference_in_changes_between_members_as_percent_of_their_mean_size": 20.7}}}, {"quantity": "the adiabatic ionisation energy, in eV", "methods_and_checks": ["Single points in PySCF, in a triple-zeta basis with diffuse functions (quadruple zeta for CCSD(T)), on ωB97X-D3(BJ) structures, with a shared spin–orbit shift and, unless the value is vertical, zero-point energy. A member may never have been made. Each ion has the lowest form that any start reached. Other isomers weren't searched for, and may lie lower. The check that follows covers only the members that are marked as within it. On 23 measured adiabatic ionisation energies of transition metals' compounds (small oxides, carbonyls, Cp compounds and three monofluorides), ωB97M-V is off by a mean of 0.22 eV (2.9%), which passes the limit of 5% that was set beforehand, as do its trends."], "members": [{"member": "ScCp", "ωB97M-V": 5.33, "PBE0-D3(BJ)": 5.45, "r²SCAN-D4": 5.5, "B2GP-PLYP-D3(BJ)": 5.46, "CCSD(T)": 5.51}, {"member": "ScCp2", "ωB97M-V": 5.19, "PBE0-D3(BJ)": 5.16, "r²SCAN-D4": 5.17, "B2GP-PLYP-D3(BJ)": 5.04}, {"member": "ScCp3", "ωB97M-V": 6.81, "PBE0-D3(BJ)": 6.52, "r²SCAN-D4": 6.43, "B2GP-PLYP-D3(BJ)": 6.6}], "agreement": {"margin": 0.05, "all methods": {"on_each_member's_sign": {"agree": 3, "disagree": 0}, "on_each_pair's_order": {"agree": 3, "disagree": 0}}, "PBE0-D3(BJ) against ωB97M-V": {"on_each_member's_sign": {"agree": 3, "disagree": 0}, "on_each_pair's_order": {"agree": 3, "disagree": 0}, "mean_difference": -0.0667, "mean_absolute_difference_as_percent_of_the_mean_size": 2.5, "mean_absolute_difference_in_changes_between_members_as_percent_of_their_mean_size": 25.3}, "r²SCAN-D4 against ωB97M-V": {"on_each_member's_sign": {"agree": 3, "disagree": 0}, "on_each_pair's_order": {"agree": 3, "disagree": 0}, "mean_difference": -0.0767, "mean_absolute_difference_as_percent_of_the_mean_size": 3.3, "mean_absolute_difference_in_changes_between_members_as_percent_of_their_mean_size": 34.0}, "B2GP-PLYP-D3(BJ) against ωB97M-V": {"on_each_member's_sign": {"agree": 3, "disagree": 0}, "on_each_pair's_order": {"agree": 3, "disagree": 0}, "mean_difference": -0.0767, "mean_absolute_difference_as_percent_of_the_mean_size": 2.8, "mean_absolute_difference_in_changes_between_members_as_percent_of_their_mean_size": 21.0}}}, {"quantity": "the adiabatic electron affinity, in eV", "methods_and_checks": ["Single points in PySCF, in a triple-zeta basis with diffuse functions (quadruple zeta for CCSD(T)), on ωB97X-D3(BJ) structures, with a shared spin–orbit shift and, unless the value is vertical, zero-point energy. A member may never have been made. Each ion has the lowest form that any start reached. Other isomers weren't searched for, and may lie lower. The check that follows covers only the members that are marked as within it. On 36 measured adiabatic electron affinities of transition metals' compounds (mostly oxides and carbonyls, with only two halides), ωB97M-V is off by a mean of 0.20 eV (9.8%), which passes the limit of 12% that was set beforehand, as do its trends."], "members": [{"member": "ScCp", "ωB97M-V": 0.66, "PBE0-D3(BJ)": 0.54, "r²SCAN-D4": 0.53, "B2GP-PLYP-D3(BJ)": 0.63, "CCSD(T)": 0.82}, {"member": "ScCp2", "note": "In ωB97M-V the anion lies above the neutral and a free electron, so it's at best metastable. ScCp2⁻ holds its electron so weakly that more diffuse functions might bind it markedly more. The singlet of ScCp2⁻ lies too close to its triplet to be sure of its spin.", "ωB97M-V": -0.15, "PBE0-D3(BJ)": 0.08, "r²SCAN-D4": 0.22, "B2GP-PLYP-D3(BJ)": -0.06}, {"member": "ScCp3", "ωB97M-V": 0.66, "PBE0-D3(BJ)": 0.6, "r²SCAN-D4": 0.67, "B2GP-PLYP-D3(BJ)": 0.44}], "agreement": {"margin": 0.05, "all methods": {"on_each_member's_sign": {"agree": 2, "disagree": 1}, "on_each_pair's_order": {"agree": 2, "disagree": 1}}, "PBE0-D3(BJ) against ωB97M-V": {"on_each_member's_sign": {"agree": 2, "disagree": 1}, "on_each_pair's_order": {"agree": 2, "disagree": 0, "too_close_to_tell": 1}, "mean_difference": 0.0167, "mean_absolute_difference_as_percent_of_the_mean_size": 27.9, "mean_absolute_difference_in_changes_between_members_as_percent_of_their_mean_size": 43.2}, "r²SCAN-D4 against ωB97M-V": {"on_each_member's_sign": {"agree": 2, "disagree": 1}, "on_each_pair's_order": {"agree": 2, "disagree": 0, "too_close_to_tell": 1}, "mean_difference": 0.0833, "mean_absolute_difference_as_percent_of_the_mean_size": 34.7, "mean_absolute_difference_in_changes_between_members_as_percent_of_their_mean_size": 61.7}, "B2GP-PLYP-D3(BJ) against ωB97M-V": {"on_each_member's_sign": {"agree": 3, "disagree": 0}, "on_each_pair's_order": {"agree": 2, "disagree": 0, "too_close_to_tell": 1}, "mean_difference": -0.0533, "mean_absolute_difference_as_percent_of_the_mean_size": 23.1, "mean_absolute_difference_in_changes_between_members_as_percent_of_their_mean_size": 38.3}}}, {"quantity": "the peak of the total cross section for ionisation by electrons, in Å²", "methods_and_checks": ["The binary-encounter-Bethe (BEB) model, on PySCF's Hartree–Fock orbitals with its threshold moved to DFT's ionisation energy, or on G₀W₀'s levels from ωB97X-D3(BJ). Both have core potentials beyond Ne. On 1 measured peak cross section of a transition metal's compound, BEB on Hartree–Fock's levels is off by 0.30 Å² (2.0%), but that is too few to judge."], "members": [{"member": "ScCp", "BEB on Hartree–Fock's levels": 15.6, "BEB on G₀W₀'s levels": 17.3}, {"member": "ScCp2", "BEB on Hartree–Fock's levels": 26.0, "BEB on G₀W₀'s levels": 29.4}, {"member": "ScCp3", "BEB on Hartree–Fock's levels": 36.1, "BEB on G₀W₀'s levels": 41.4}], "agreement": {"BEB on G₀W₀'s levels against BEB on Hartree–Fock's levels": {"on_each_member's_sign": {"agree": 3, "disagree": 0}, "on_each_pair's_order": {"agree": 3, "disagree": 0}, "mean_difference": 3.47, "mean_absolute_difference_as_percent_of_the_mean_size": 13.4, "mean_absolute_difference_in_changes_between_members_as_percent_of_their_mean_size": 17.6}}}, {"quantity": "the mean static electronic polarisability, in Å³", "methods_and_checks": ["ωB97M-V without its VV10 term, in PySCF, with all electrons in x2c-TZVPPall and diffuse functions. The polarisability is the electronic part alone, from the dipole in small static fields. The check that follows covers only the members that are marked as within it. On 16 measured polarisabilities (of hydrides, halides, three metallocenes and OsO4), ωB97M-V is off by a mean of 0.31 Å³ (3.6%), which passes the limit of 6% that was set beforehand, as do its trends."], "members": [{"member": "ScCp", "ωB97M-V": 24.1}, {"member": "ScCp2", "ωB97M-V": 20.4}, {"member": "ScCp3", "ωB97M-V": 27.8}]}]}